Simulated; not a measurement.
{"formula": "BaRhIrGa2", "space_group": "P4/nmm", "property": "Mössbauer parameters", "of": {"nucleus": "193Ir"}, "method": {"name": "r²SCAN", "program": "dft", "known_error": "These runs use's own PAW data, which differ from the ground state's."}, "notes": ["Spin–orbit coupling is left out, which can move the gradients at and beside Ir. In our tests it moved some heavy elements' by next to nothing, and Bi's in Bi₂Se₃ by over half."], "values": {"sites": {"Ir": {"isomer_shift_mm_per_s": 1.06, "quadrupole_splitting_mm_per_s": -1.6, "Vzz_1e21_V_per_m2": -10.4, "asymmetry": 0, "Vzz_axis": "along c (towards a neighbouring Ga)"}}}, "structure": {"origin_choice": 2, "cell": {"a": 4.429, "c": 10.251}, "sites": [["Ba", "2c", 0.25, 0.25, 0.2414], ["Rh", "2a", 0.75, 0.25, 0], ["Ir", "2c", 0.25, 0.25, 0.623], ["Ga", "2b", 0.75, 0.25, 0.5], ["Ga", "2c", 0.25, 0.25, 0.8829]], "relaxed_in": "r²SCAN", "starting_structure": "a calculated one from the Open Quantum Materials Database"}, "ground_state": {"method": "r²SCAN", "program": "dft", "energy_above_hull_meV_per_atom": 97, "magnetic_order": "none"}, "notes_on_the_results": {"notes": ["The parameters are for atoms at rest. Velocities are for the γ ray of 73 keV. The splitting has the sign of eQVzz, for the ground level's tabulated quadrupole moment Q of +751 mb (Stone, IAEA, INDC(NDS)-0833, 2021).", "By Löwdin's projections in the DFT code, Ir's d orbitals hold 8.21 electrons, and dxy + dx²−y² − (dxz + dyz)/2 − dz² is −0.03, with z along the axis of Vzz. These counts move charge from anions to cations, so they compare only between sites with like neighbours, and to about 0.03 electron. A positive imbalance makes Vzz more positive, but uneven p orbitals, which aren't counted, often outweigh it.", "The isomer shift is against Ir metal, from the density at the nucleus by a straight line that is fitted to the measured shifts of 7 sites. So few sites make the known error itself unsure, and five of them are complex ions, which we calculated in salts of our own choice."]}, "run_times": {"this_property": ["r²SCAN single point with electric field gradients (10 atoms, 1,960 k-points): 2.0 min on 4 vCPUs (Intel Xeon).", "r²SCAN single point with electric field gradients on a coarser k-mesh as a check (10 atoms, 968 k-points): 48 s on 4 vCPUs (Intel Xeon).", "r²SCAN single point (10 atoms, 432 k-points): 32 s on 4 vCPUs (Intel Xeon).", "Together these used 13 vCPU-minutes."]}}